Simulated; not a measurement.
{"formula": "Y2Pd3CuGa4", "space_group": "P-4m2", "property": "plasma frequency and Fermi velocity", "method": {"name": "r²SCAN", "program": "The DFT code and BoltzTraP2 26.3.1", "known_error": "In our tests on 28 metals, its plasma frequencies missed the measured ones by 13% in the median and were mostly too high, most of all in the magnets Fe and FeSn, at 1.7 and 2.6 times the measured."}, "notes": ["BoltzTraP2 interpolated the bands from 720 irreducible k-points. The sums over the Fermi surface are at 300 K, without spin–orbit coupling. The plasma frequency is Drude's, unscreened. All electrons are taken to have one mean free path λ, which isn't calculated. Correlations that make electrons heavier are left out."], "values": {"plasma_frequency_eV": 5.26, "rms_fermi_velocity_1e5_m_per_s": 5.56, "resistivity_times_mean_free_path_1e-16_ohm_m2": 10.7, "lowest_plasma_frequency_eV": 4.13, "highest_plasma_frequency_eV": 5.74, "resistivity_times_mean_free_path_along_best_axis_1e-16_ohm_m2": 9.16, "resistivity_times_mean_free_path_along_worst_axis_1e-16_ohm_m2": 16.4}, "structure": {"cell": {"a": 4.162, "c": 10.428}, "sites": [["Y", "2g", 0, 0.5, 0.249], ["Pd", "1a", 0, 0, 0], ["Pd", "2g", 0, 0.5, 0.6376], ["Cu", "1b", 0.5, 0.5, 0], ["Ga", "1c", 0.5, 0.5, 0.5], ["Ga", "1d", 0, 0, 0.5], ["Ga", "2g", 0, 0.5, 0.8723]], "relaxed_in": "r²SCAN", "starting_structure": "a calculated one from the Alexandria database"}, "ground_state": {"method": "r²SCAN", "program": "dft", "energy_above_hull_meV_per_atom": 36, "magnetic_order": "none"}, "notes_on_the_results": {"notes": ["The plasma frequency is 5.74 eV in the ab plane and 4.13 along c, with a root mean square of 5.26. On their own k-mesh, these sums have 0.62 states per eV and atom at the Fermi level.", "The resistivity times λ is 9.16 × 10⁻¹⁶ Ω m² in the ab plane and 16.4 along c, with a harmonic mean of 10.7."]}, "run_times": {"this_property": ["r²SCAN single point with band energies (10 atoms, 256 k-points, bands at 50 k-points): 33 s on 4 vCPUs (AMD EPYC).", "r²SCAN single point with band energies, 6 runs (10 atoms, 256 k-points): from 16 s (bands at 126 k-points) to 37 s (bands at 320 k-points) on 16 vCPUs (AMD EPYC), summing to 2.8 min.", "BoltzTraP2, band interpolation and Boltzmann transport, 4 runs (10 atoms, 10 bands): from 6 s (50 irreducible k-points) to 9 s (720 irreducible k-points) on 4 vCPUs (Intel Xeon), summing to 28 s.", "Together these used 49 vCPU-minutes."]}}